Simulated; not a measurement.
{"formula": "Rb2Ni2PtSe4", "space_group": "Fmmm", "property": "spin–orbit splittings at the band edges", "method": {"name": "r²SCAN with spin–orbit coupling", "program": "dft", "known_error": "In our tests on 11 semiconductors with no atom heavier than tellurium, r²SCAN's split-off energies were typically 5% under the measured ones (in Carrier and Wei, arXiv:cond-mat/0403409), while its gaps are usually too narrow, and its spin splittings have had only one test against measurement (Sakano et al., arXiv:1205.3005)."}, "notes": ["The bands, and so the gap, were made self-consistent with spin–orbit coupling, with no atom moved.", "The crystal has an inversion, which with time reversal keeps every level twofold, so no band's spins are split.", "Coordinates of k are in the reciprocal axes of the conventional cell."], "caution": "The crystal's structure or ground state is in some doubt; see the notes after the results.", "values": {"r²SCAN_gap_without_the_coupling_eV": 0.86, "r²SCAN_gap_with_the_coupling_eV": 0.85, "valence_top_at": "near k = (0.67, 0, 0)", "conduction_bottom_at": "near k = (0.47, 0, 1)", "valence_spin_splitting_meV": 0, "valence_spin_splitting_coefficient_α_eV_Å": 0, "conduction_spin_splitting_meV": 0, "conduction_spin_splitting_coefficient_α_eV_Å": 0}, "structure": {"cell": {"a": 6.036, "b": 11.022, "c": 13.326}, "sites": [["Rb", "8i", 0, 0, 0.3483], ["Ni", "8e", 0.25, 0.25, 0], ["Pt", "4a", 0, 0, 0], ["Se", "16m", 0, 0.1726, 0.117]], "relaxed_in": "r²SCAN+rVV10", "starting_structure": "a calculated one from the Open Quantum Materials Database"}, "ground_state": {"method": "r²SCAN+rVV10", "program": "dft", "energy_above_hull_meV_per_atom": 9, "magnetic_order": "none"}, "notes_on_the_results": {"notes": ["Without the coupling, neither edge is a threefold level that lies clear of the other bands, so no split-off energy is given.", "The remaining notes are on the crystal's structure and ground state.", "At its size, the gap in r²SCAN+rVV10 is typically 20 to 40% too narrow, by our tests, and can be under half the real one."]}, "run_times": {"this_property": ["r²SCAN single point, 2 runs (9 atoms): 13 s (45 k-points) and 33 s (192 k-points) on 4 vCPUs (Intel Xeon).", "r²SCAN single point with band energies (9 atoms, 5×5×5 k-mesh, bands at 119 k-points): 12 s on 16 vCPUs (Intel Xeon).", "r²SCAN single point with band energies, 2 runs (9 atoms, 5×5×5 k-mesh): 13 s (bands at 15 k-points) and 23 s (bands at 46 k-points) on 4 vCPUs (Intel Xeon).", "r²SCAN+SOC single point with band energies (9 atoms, 60 k-points, with a search for the band edges over many further k-points): 23 s on 16 vCPUs (Intel Xeon).", "Together these used 15 vCPU-minutes."]}}